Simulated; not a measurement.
{"step": "CHCHCHCHC* → CCHCHCHC* + H*", "face": "RuAl(110)", "about": "Part of a network of reactions for the thermal atomic layer deposition of RuAl on itself. The slab was cut from the crystal at rev-vdW-DF2's lattice (a = 2.993 Å), and is 6.3 Å thick, with its lowest 50% of atoms held and Al and Ru outermost. In rev-vdW-DF2 its surface energy is 42% above that of the lowest face that was tried, (100), at chemical potentials midway between those of the film's equilibria with its two neighbouring solids. In rev-vdW-DF2's tests of this slab with Cl, CO and an adatom, a finer k-mesh than the energies' moved an energy of adsorption by up to 0.007 eV (0.4%), a wider cell (where the site was the same) by 0.01 eV (0.6%), and more held layers by 0.05 eV (2.7%), where the percentages are of those energies' mean size. The clean slab has no moment in rev-vdW-DF2, but r²SCAN+rVV10 has a magnetic state that is 1 meV an atom lower, which isn't used.", "method": "Plane-wave PAW DFT in our DFT code. rev-vdW-DF2 made the structures and vibrations, from starts that learned potentials proposed, and r²SCAN+rVV10, optB88-vdW and RPBE are single points on those structures. optB88-vdW is close kin to rev-vdW-DF2, so their agreement shows little, and RPBE has no dispersion, so it binds large fragments too weakly. A star marks what is adsorbed. Each fragment is alone in its cell on a clean face, where a film that grows is crowded and rough. Energies are electronic, with no zero-point energy unless they say so. The slab is Al32Ru32, with its lowest 32 atoms held, in a cell of 1.01 nm² by 25 Å, with a dipole correction. Its k-mesh is 2×2 shifted for structures and 3×3 for energies, which are extrapolated from a Gaussian smearing of 0.2 eV. Each energy had a search for lower electronic states. rev-vdW-DF2's also tested for a magnet, and the other methods have spin only where it found one. Wavenumbers are with the slab held still, so by the reduced mass the stretch of a bond to one of its atoms is too low, by up to about half where that atom is much the lighter. Reactants and products are each at their lowest found, and apart, from runs that aren't among those timed here. Atoms count as bonded within 1.22 times the sum of their covalent radii plus 0.1 Å, and hollows of different stacking aren't told apart.", "search": "The learned potential PET-MAD began 18 scans and 40 guesses with the bonds half made, and refined the lowest, which it also tried at 24 other places. Another learned potential climbed from 32 copies of the lowest tops. DFT tried 2 of the lowest paths, and a lower one may exist. Moves between sites and conformers are taken to be faster than the step. One calculator jumped between all these structures, which is the likely cause of any warning on its trajectory's energy.", "known_errors": ["Against 15 barriers of small molecules on Ru, Rh, Ir and NiAl, derived from measurements (three are those of functionals that match molecular beams, one of them RPBE), the mean absolute error was 0.41 eV (46% of the mean size) in rev-vdW-DF2, 0.50 (55%) in r²SCAN+rVV10, 0.35 (39%) in optB88-vdW and 0.16 (18%) in RPBE. On average rev-vdW-DF2 put the 7 from the gas 0.56 eV (77%) too low, the 5 splittings on the surface 0.29 eV (31%) too low and the 3 recombinations 0.28 eV (22%) too high. In rev-vdW-DF2, 29 differences between them of over 0.2 eV (0.87 on average) were 58% off, and 86% had the right sign. So rev-vdW-DF2 missed our pass mark (0.2 eV and 25%, with differences under 50% off and 85% right in sign). RPBE met it. Trends between faces are barely tested. No measured case had a halogen, a precursor or a large ligand, or was on Mo or a silicide.", "A random 162 steps were searched again on PET-MAD alone, about three times as hard and from another seed. In rev-vdW-DF2 its top was over 0.1 eV lower (about 14% of a typical barrier) in 24, and that much higher in 11. Only 10 of the lower ones were converged saddles that lead to the products, and those were at most 0.5 eV lower.", "As a test of the program alone, VASP made r²SCAN+rVV10 single points on the same structures for 1099 steps of smaller fragments without spin. Its barriers differed from our DFT code's by a mean 0.004 eV (0.6% of their mean size), and by at most 0.03."], "outcome": "The top is a saddle that was converged on DFT's forces, with a negative curvature along its mode. DFT relaxations from its two sides gave the structures before and after it. Those could stop at 0.05 eV/Å, so either may be a shelf and no true minimum.", "top_above_the_reactants_eV": {"rev-vdW-DF2": 0.01, "r²SCAN+rVV10": 0.01, "optB88-vdW": 0.03, "RPBE": 0.02, "range": "0.02 eV, of values near zero (0.02 eV without RPBE)"}, "reaction_energy_eV": {"rev-vdW-DF2": -0.61, "r²SCAN+rVV10": -0.72, "optB88-vdW": -0.6, "RPBE": -0.6, "range": "0.12 eV, 19% of their mean size (0.12 eV without RPBE)", "signs": "agree"}, "rates": {"about": "By transition-state theory, at kT/h over the highest in free energy of the top and the two sides, with no tunnelling, diffusion or count of equivalent paths. Where two fragments meet, a constant is per site, and is to be multiplied by both coverages. The adsorbate's atoms vibrate harmonically on a rigid slab, with imaginary modes and those under 50 cm⁻¹ raised to that, which understates the entropy of what is loosely bound.", "°C": [200, 300, 400], "forward": "In every method its free energy only falls, so it's at the theory's ceiling of kT/h, about 1e13 per s.", "backward": {"rev-vdW-DF2_zero_point_change_to_the_top_eV": -0.01, "rev-vdW-DF2_prefactor_over_the_top_at_300_°C_per_s": "8.9e+12", "log10_rate_constant_per_s": {"rev-vdW-DF2": [5.9, 7.2, 8.1], "r²SCAN+rVV10": [4.7, 6.3, 7.3], "optB88-vdW": [6.0, 7.3, 8.2], "RPBE": [6.0, 7.3, 8.3], "range": [1.3, 1.0, 1.0], "range_without_RPBE": [1.3, 1.0, 0.9]}}}, "in_rev-vdW-DF2": {"apart": {"CHCHCHCHC*": "C to 1 Al and 2 Ru (×2); H to 1 Ru", "CCHCHCHC*": "C to 1 Al and 2 Ru (×2)", "H*": "H to 2 Ru"}, "along_the_path": {"before": {"eV_against_the_top_on_the_structures_mesh": -0.02, "parting_C8–H9_Å": 1.26, "bonded": "C to 1 Al and 2 Ru (×2); H to 1 Ru"}, "top": {"eV_against_the_top_on_the_structures_mesh": 0.0, "parting_C8–H9_Å": 1.42, "bonded": "C to 1 Al and 2 Ru (×2); H to 1 Ru"}, "after": {"eV_against_the_top_on_the_structures_mesh": -0.67, "parting_C8–H9_Å": 3.05, "bonded": "C to 1 Al and 2 Ru (×2); H to 2 Ru"}}, "at_the_top": {"bonds_to_the_slab_Å": {"C1–Ru(s)": [1.98, 2.0], "C1–Al(s)": [2.21], "C8–Ru(s)": [2.02, 2.11], "C8–Al(s)": [2.3], "H9–Ru(s)": [1.68]}, "own_bonds_Å": {"C1–C2": 1.4, "C2–H3": 1.1, "C2–C4": 1.4, "C4–H5": 1.09, "C4–C6": 1.4, "C6–H7": 1.1, "C6–C8": 1.4}, "bader_charge_e": -1.3, "bader_charges_e": {"C1": -0.71, "C2": -0.03, "H3": 0.04, "C4": -0.01, "H5": 0.03, "C6": -0.01, "H7": 0.03, "C8": -0.61, "H9": -0.03}, "work_function_eV": {"clean": 4.91, "with_it": 4.47}, "d_band_centre_of_the_bonded_atoms_when_clean_eV": -0.83, "largest_move_of_a_slab_atom_Å": 0.15, "wavenumbers_cm-1": "470i 67 149 221 290 358 385 426 484 530 571 595 717 834 842 937 1012 1144 1191 1242 1333 1454 1464 1880 3023 3030 3072", "structure_Å": "C1 0.00 0.00 1.34; C2 0.34 -0.33 2.66; H3 1.05 0.31 3.20; C4 -0.18 -1.45 3.31; H5 0.17 -1.63 4.33; C6 -1.09 -2.37 2.77; H7 -1.39 -3.20 3.42; C8 -1.64 -2.29 1.48; H9 -2.82 -3.04 1.73; Al(s) 1.46 -0.97 0.00; Ru(s) -1.23 -0.90 0.07; Ru(s) 0.50 1.47 0.07; Al(s) -0.24 -3.39 0.02; Ru(s) -2.86 -3.25 0.06"}}, "run_times": ["a search for a fragment's poses with the learned potential PET-MAD (73 atoms): 407 s on 16 vCPUs (Intel Xeon).", "a search for a step's saddles with the learned potential PET-MAD (73 atoms): 699 s on 16 vCPUs (AMD EPYC).", "rev-vdW-DF2 search for a saddle and its ends in our DFT code, with the learned potential PET-MAD choosing the steps (73 atoms): 396 s on 16 vCPUs (AMD EPYC).", "rev-vdW-DF2 relaxation of a slab in our DFT code (64 atoms): 22 s on 16 vCPUs (AMD EPYC).", "rev-vdW-DF2 single point on a slab in our DFT code, with a search for lower electronic states, 3 runs (64 to 73 atoms): 15 to 615 s each on 16 vCPUs (AMD EPYC, Intel Xeon).", "r²SCAN+rVV10 single point on a slab in our DFT code, with a search for lower electronic states, 2 runs (64 to 73 atoms): 153 to 202 s each on 16 vCPUs (AMD EPYC, Intel Xeon).", "optB88-vdW single point on a slab in our DFT code, with a search for lower electronic states, 2 runs (64 to 73 atoms): 29 to 70 s each on 16 vCPUs (AMD EPYC, Intel Xeon).", "RPBE single point on a slab in our DFT code, with a search for lower electronic states, 2 runs (64 to 73 atoms): 24 to 42 s each on 16 vCPUs (AMD EPYC, Intel Xeon).", "searches for saddles and their ends with a learned potential, and not DFT (73 atoms): 12 s on one shared H100.", "rev-vdW-DF2 force constants of an adsorbate by finite differences in our DFT code, 2 runs (73 atoms): 512 to 700 s each on 16 vCPUs (Intel Xeon)."]}